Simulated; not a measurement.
{"formula": "ZrIrPdGa", "space_group": "I-4m2", "property": "Mössbauer parameters", "of": {"nucleus": "193Ir"}, "method": {"name": "r²SCAN", "program": "dft", "known_error": "These runs use's own PAW data, which differ from the ground state's."}, "notes": ["Spin–orbit coupling is left out, which can move the gradients at and beside Ir. In our tests it moved some heavy elements' by next to nothing, and Bi's in Bi₂Se₃ by over half."], "structure": {"cell": {"a": 4.116, "c": 7.55}, "sites": [["Zr", "2a", 0, 0, 0], ["Ir", "2c", 0, 0.5, 0.25], ["Pd", "2d", 0, 0.5, 0.75], ["Ga", "2b", 0, 0, 0.5]], "relaxed_in": "r²SCAN", "starting_structure": "a calculated one from the Alexandria database"}, "values": {"sites": {"Ir": {"isomer_shift_mm_per_s": 0.11, "quadrupole_splitting_mm_per_s": -1.96, "Vzz_1e21_V_per_m2": -12.7, "asymmetry": 0, "Vzz_axis": "along c"}}}, "ground_state": {"method": "r²SCAN", "program": "dft", "energy_above_hull_meV_per_atom": 64, "magnetic_order": "none"}, "notes_on_the_results": {"notes": ["The parameters are for atoms at rest. Velocities are for the γ ray of 73 keV. The splitting has the sign of eQVzz, for the ground level's tabulated quadrupole moment Q of +751 mb (Stone, IAEA, INDC(NDS)-0833, 2021).", "By Löwdin's projections in the DFT code, Ir's d orbitals hold 8.05 electrons, and dxy + dx²−y² − (dxz + dyz)/2 − dz² is +0.01, with z along the axis of Vzz. These counts move charge from anions to cations, so they compare only between sites with like neighbours, and to about 0.03 electron. A positive imbalance makes Vzz more positive, but uneven p orbitals, which aren't counted, often outweigh it.", "The isomer shift is against Ir metal, from the density at the nucleus by a straight line that is fitted to the measured shifts of 7 sites. So few sites make the known error itself unsure, and five of them are complex ions, which we calculated in salts of our own choice."]}, "run_times": {"this_property": ["r²SCAN single point with electric field gradients (4 atoms, 16,000 k-points): 3.8 min on 4 vCPUs (Intel Xeon).", "r²SCAN single point with electric field gradients on a coarser k-mesh as a check (4 atoms, 6,400 k-points): 94 s on 4 vCPUs (Intel Xeon).", "r²SCAN single point (4 atoms, 3,456 k-points): 27 s on 4 vCPUs (AMD EPYC).", "Together these used 23 vCPU-minutes."]}}